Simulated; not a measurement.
{"formula": "U2AmO6", "space_group": "P2", "property": "effective masses", "method": {"name": "r²SCAN+U without spin–orbit coupling or phonons, as the bare bands' conductivity masses, averaged over each edge's carriers at 300 K", "program": "The DFT code and BoltzTraP2 26.3.1"}, "notes": ["A carrier's mass is the harmonic mean over directions.", "The distance to the next band is the least at one k-point, among the states within 0.1 eV of the edge.", "A density-of-states mass is that of one band with both spins which would hold as many carriers.", "The moments are held in their order, which a real crystal may have lost at 300 K. Another order, even of nearly the same energy, can halve or double a heavy mass.", "These masses can depend strongly on the U, and with the same U two codes differed by a quarter in one of our tests. Real carriers in such a crystal may hop as small polarons, which are left out.", "In reality an actinide's 5f bands are much changed by spin–orbit coupling and by correlation, which are left out, so the figures for any edge that is made of them are only a rough guide.", "Coordinates of k are in the reciprocal axes of the conventional cell.", "The remaining notes are on the crystal's structure and ground state.", "Nearly all the compounds of Am from which the hull is built are copies of like elements' compounds, so a missing competing phase is likelier than usual.", "A partly filled 5f shell has several states in r²SCAN, and a calculation can end in one that is up to 0.1 eV per atom above the lowest, with another gap and another ranking of the magnetic orders. An order of the 5f electrons can distort a crystal far more here than it really does: in our tests it strained a cubic one by 3.5%. In our tests against measurement, r²SCAN bound trivalent americium too weakly, by about 0.8 eV for each Am atom, and tetravalent by 0.4. So it can make americium divalent where it really isn't.", "The ground state's moments on uranium and americium are the spins alone, without the orbital moments that spin–orbit coupling brings. The real moments on uranium and americium, and their order, may be quite different, or they may vanish.", "r²SCAN puts the filled 5f levels of americium too high and the empty ones too low, so the real gap may be much wider than r²SCAN's, as it was by 1.5 to 2 eV in our tests of three dioxides.", "With spin–orbit coupling a gap in r²SCAN+U is usually too narrow, so it needn't be nearer the real one than the gap without.", "r²SCAN+U can choose the wrong magnetic order, or give one to a crystal that really has none."], "caution": "Some of these results are doubtful; see the notes after them.", "structure": {"cell": {"a": 6.67, "b": 3.971, "c": 9.184, "beta": 90.81}, "sites": [["U", "2e", 0.167, 0, 0.6674], ["U", "2e", 0.333, 0.5015, 0.332], ["Am", "1a", 0, 0.5042, 0], ["Am", "1c", 0.5, 0.0013, 0], ["O", "2e", 0.0113, 0.507, 0.266], ["O", "2e", 0.166, 0.004, 0.9061], ["O", "2e", 0.1725, 0.0055, 0.4189], ["O", "2e", 0.3385, 0.5012, 0.1003], ["O", "2e", 0.3383, 0.5006, 0.5784], ["O", "2e", 0.4957, 0.9993, 0.2661]], "relaxed_in": "r²SCAN+U (U = 1 eV on uranium)", "starting_structure": "a guess, made by putting other elements into another crystal's structure, with its cell estimated from like compounds, by learned potentials and a fit to DFT's volumes"}, "values": {"electron_mass_mₑ": 7.6, "electron_masses_by_direction_mₑ": {"at 16° from the normal to the ab plane": 4.7, "along b": 9.1, "at 16° from a": 14}, "electron_density_of_states_mass_mₑ": 5.3, "effective_density_of_conduction_states_at_300_K_per_cm3": 3.1e+20, "conduction_bottom_at": "zone-boundary point k = (0.5, 0.5, −0.5)", "distance_to_the_next_conduction_band_of_its_spin_eV": 0.0, "distance_to_the_conduction_bottom_of_the_other_spin_eV": 0.77, "hole_mass_mₑ": 4.6, "hole_masses_by_direction_mₑ": {"at 5° from the normal to the bc plane": 3.3, "along b": 4.3, "at 5° from c": 8.5}, "hole_density_of_states_mass_mₑ": 2.5, "effective_density_of_valence_states_at_300_K_per_cm3": 1e+20, "valence_top_at": "zone-boundary point k = (0, 0, 0.5)", "distance_to_the_next_valence_band_of_its_spin_eV": 0.02, "distance_to_the_valence_top_of_the_other_spin_eV": 2.7}, "ground_state": {"method": "r²SCAN+U", "program": "dft", "energy_above_hull_meV_per_atom": 21, "magnetic_order": "ferromagnetic"}, "notes_on_the_results": {"notes": ["Spin–orbit coupling, which is left out, takes much of r²SCAN+U's gap, so the real masses may be far from these, and even several times lighter.", "HSE06 puts the valence top at zone-boundary point k = (0.5, 0, −0.5), so the holes' masses may differ from these.", "The gap of these bands, 0.22 eV, is well under HSE06's, 1.18, so their edges may be other states than the real ones, or have other shapes.", "The remaining notes are on the crystal's structure and ground state.", "The crystal's structure is within 0.1 Å of space group P2/m.", "The crystal's relaxation began in space group P-3m1 with 9 atoms in the primitive cell, and didn't keep that symmetry.", "Two compounds that might be among its lowest competing phases, U₅Am₅O₁₉ (structure by analogy, space group P1, with 29 atoms in its primitive cell) and U₉AmO₂₀ (structure by analogy, space group P-1, with 30 atoms in its primitive cell), went uncalculated, so the energy above the hull may be too low."], "on_the_method": {"known_error": "We have no test on magnets or on bands as narrow as its electrons' and holes', whose masses depend strongly on the functional and the U, and whose real carriers often hop as small polarons."}}, "run_times": {"this_property": ["r²SCAN+U single point with band energies, 5 runs (18 atoms, 160 k-points, spin-polarised): from 93 s (bands at 38 k-points) to 7.2 min (bands at 298 k-points) on 16 vCPUs, summing to 25 min.", "BoltzTraP2, band interpolation and Boltzmann transport (18 atoms, 13 bands, 361 irreducible k-points): 8 s on 4 vCPUs (Intel Xeon).", "Together these used 6.7 vCPU-hours."]}}